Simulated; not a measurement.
{"formula": "Zr2ON2", "space_group": "P1", "property": "refractive index and optical absorption", "method": {"name": "r²SCAN by independent particles, moved to HSE06's gap, without excitons, local fields, phonons or spin–orbit coupling", "program": "dft", "known_error": "In our tests on 54 crystals with direct gaps over 1.2 eV, it missed the refractive index measured below the gap by 3% on average, while Abbe numbers were about a quarter too high, and absorption near the edge was often only half the measured."}, "notes": ["The onsets share the error of HSE06's gap. In our tests on 150 semiconductors to which it gave 1 to 4 eV, HSE06 missed the measured gap by 0.3 eV on average, and was up to about 1 eV too narrow in ionic ones.", "The remaining notes are on the crystal's structure and ground state.", "The gap in r²SCAN is typically 20 to 30% too narrow, by our tests."], "caution": "The crystal's structure or ground state is in some doubt; see the notes after the results.", "values": {"refractive_index_at_long_wavelengths": 2.57, "electronic_permittivity": 6.61, "refractive_index_at_589_nm": 2.7, "refractive_index_at_589_nm_by_polarisation": {"at 33° from a": 2.68, "at 14° from c": 2.71, "nearly perpendicular to the ac plane": 2.72}, "birefringence_at_long_wavelengths": 0.038, "birefringence_at_589_nm": 0.049, "abbe_number": 15, "onset_of_direct_absorption_at_1_per_μm_eV": 3.24, "onset_above_band_gap_eV": 0.49, "onset_of_direct_absorption_at_10_per_μm_eV": 3.87, "direct_absorption_at_589_nm_per_μm": 0, "efficiency_of_an_ideal_solar_cell_0.5_μm_thick_by_direct_absorption_percent": 2.9}, "structure": {"cell": {"a": 8.777, "b": 8.783, "c": 8.789, "alpha": 109.38, "beta": 109.43, "gamma": 109.51}, "sites": [["Zr", "1a", 0, 0, 0], ["Zr", "1a", 0.0045, 0.5059, 0.4982], ["Zr", "1a", 0.0389, 0.284, 0.8259], ["Zr", "1a", 0.2165, 0.2504, 0.5342], ["Zr", "1a", 0.2356, 0.528, 0.28], ["Zr", "1a", 0.2524, 0.033, 0.7738], ["Zr", "1a", 0.2788, 0.8145, 0.0362], ["Zr", "1a", 0.4595, 0.7838, 0.7505], ["Zr", "1a", 0.4928, 0.5643, 0.0686], ["Zr", "1a", 0.5045, 0.0693, 0.5698], ["Zr", "1a", 0.5451, 0.2808, 0.3187], ["Zr", "1a", 0.7281, 0.7543, 0.5355], ["Zr", "1a", 0.7534, 0.0342, 0.2857], ["Zr", "1a", 0.765, 0.5344, 0.7858], ["Zr", "1a", 0.7864, 0.3156, 0.0325], ["Zr", "1a", 0.9705, 0.7929, 0.2544], ["O", "1a", 0.2855, 0.088, 0.0628], ["O", "1a", 0.4748, 0.4826, 0.2684], ["O", "1a", 0.4808, 0.3074, 0.5493], ["O", "1a", 0.4972, 0.8059, 0.5153], ["O", "1a", 0.5308, 0.7949, 0.0109], ["O", "1a", 0.7047, 0.5231, 0.0072], ["O", "1a", 0.7146, 0.7735, 0.8002], ["O", "1a", 0.9772, 0.2684, 0.5546], ["N", "1a", 0.0137, 0.2646, 0.058], ["N", "1a", 0.0208, 0.7631, 0.0198], ["N", "1a", 0.0238, 0.5799, 0.2955], ["N", "1a", 0.209, 0.7629, 0.7582], ["N", "1a", 0.2214, 0.9907, 0.5118], ["N", "1a", 0.2486, 0.5721, 0.0511], ["N", "1a", 0.2656, 0.5014, 0.5235], ["N", "1a", 0.2993, 0.3081, 0.8178], ["N", "1a", 0.5105, 0.0217, 0.3166], ["N", "1a", 0.5245, 0.0633, 0.8266], ["N", "1a", 0.7385, 0.2603, 0.2403], ["N", "1a", 0.7569, 0.8008, 0.3243], ["N", "1a", 0.787, 0.3001, 0.7701], ["N", "1a", 0.7911, 0.5463, 0.5565], ["N", "1a", 0.9779, 0.9986, 0.7421], ["N", "1a", 0.9891, 0.0496, 0.2523]], "relaxed_in": "r²SCAN", "starting_structure": "a calculated one from the Materials Project"}, "ground_state": {"method": "r²SCAN", "program": "dft", "energy_above_hull_meV_per_atom": 6, "magnetic_order": "none"}, "notes_on_the_results": {"notes": ["Every transition is moved up by 0.71 eV, which makes the least direct gap 2.88 eV, as in HSE06. The band gap in HSE06 is 2.74 eV, and without phonons nothing is absorbed between the two.", "The transition across r²SCAN's least direct gap, at Γ, is weak: its Kane energy 2|p|²/m is 0.05 eV, as a mean over polarisations. The first transition at that point whose mean Kane energy is 1 eV or more lies 1.25 eV higher.", "Direct absorption that is under 1 per μm, but can still matter in a thick piece, begins at the least direct gap of 2.88 eV.", "Some polarisation reaches 1 per μm at 3.17 eV, and at 3.39 eV all of them do, a spread of 0.22 eV. The first polarisation lies at 14° from c and the last at 35° from a, 83° apart.", "Up to 10 eV, the mean ε₂, smoothed by 0.1 eV, has a peak of 8.0 at 4.8 eV.", "Sunlight (AM1.5G) offers 3.6 mA/cm² above the band gap of 2.74 eV, of which a film 500 nm thick on a mirror, with no reflection at its front, absorbs 1.3 by direct transitions. With only the radiative loss of a perfect absorber with that gap, a film's efficiency would be 2.9%.", "The remaining notes are on the crystal's structure and ground state.", "The crystal lies 6 meV per atom above another structure of this formula, one from the Materials Project in space group P1 too but with its atoms arranged differently."]}, "run_times": {"this_property": ["HSE06 single point with band energies (40 atoms, 3×3×3 k-mesh, bands at 8 k-points): 84 s on 32 vCPUs (Intel Xeon).", "r²SCAN single point with independent-particle optics (40 atoms, 48 k-points, 354 bands, k·p interpolation between the k-points): 82 s on 16 vCPUs (AMD EPYC).", "r²SCAN single point with independent-particle optics (40 atoms, 48 k-points, 1 k-point for the optics, 136 empty bands): 51 s on 16 vCPUs (AMD EPYC).", "Together these used 80 vCPU-minutes."]}}